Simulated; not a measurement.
{"property": "core-level binding energies and their shifts (XPS)", "surface": "bare 4H-SiC(11-20)", "species": "pyridine (pyridine), adsorbed whole. Its N is bonded to 1 Si of the surface; 1 of its C is bonded to 1 Si of the surface; 2 of its C are each bonded to 1 C of the surface.", "structure_from": "r²SCAN+rVV10 in our DFT code relaxed it, after a search with a learned potential. It's the lowest structure found in which the adsorbate stays whole, and its reactions, which may lead lower, weren't searched for. In that functional it lies at -3.72 eV from the clean slab and the free adsorbate.", "series": ["Core levels after adsorption of pyridine on the bare nonpolar faces of hexagonal semiconductors, changing the compound"], "slab": "The slab was cut from the bulk crystal, with 7 atomic layers and a bare, relaxed back. The lowest 3 are held. The best arrangements from annealing with the learned potential PET-MAD-S were at most 0.01 eV lower in DFT. Here its cell has 56 Si, 61 C, N and 5 H in all, on 1.07 nm², which makes 0.93 of the added species per nm².", "definition": "A binding energy is the energy that takes one electron out of that atom's core shell, with the other electrons relaxed and the nuclei held, as in the main line of an X-ray photoelectron spectrum (XPS). It counts from the clean face's vacuum level, with the substrate's own lines held where they are on the clean face, as spectra are aligned in practice. A measured spectrum counts from the sample's Fermi level, and so lies several eV lower, so it's the distances between the lines here, the substrate's included, that compare with one. A shift is this line less the other, so that a positive one is a higher binding energy. Its initial-state part is the change in the depth of the shell's Kohn–Sham level without a hole, and its final-state part is the rest, which is negative where the hole is better screened. Satellites, multiplets and vibrations are left out.", "method": "Plane-wave PAW DFT in VASP 6.6.1, in r²SCAN, HSE06 and PBEsol, all on that one structure, with a cutoff of 450 eV, real-space projectors, Gaussian smearing of 0.05 eV, a shifted 2×2 mesh, and the Coulomb kernel cut off across the vacuum. The PAW files are Si_GW, C, N_GW and H. Each energy is the difference of two self-consistent total energies, with and without the hole (ΔSCF). The hole is spherical and has no spin, and the rest of the core is frozen. The runs have no spin. The electron leaves the slab. Our own classical correction turns the thin slab, with a hole in every cell, into a thick solid with one hole. It treats the hole as a charge in a layered dielectric (after Komsa and Pasquarello, Phys. Rev. Lett. 110, 095505, 2013), whose permittivity is the slab's own answer to a field in r²SCAN. With a hole the bands' fillings are held, with few or no empty bands, so VASP's warnings of too few bands and of their order are expected. The energy is minimised until a step gains under 3 meV, or for at most 16 steps (twice, if those still gain over 30), in PBEsol from the ground state's orbitals, and then in each other functional from the last one's. That aims at the state which grows out of the ground state, though where the hole pulls an empty level down, electrons can drift into it. HSE06 took one point of that mesh, plus r²SCAN's change from there to the whole mesh. Charges are Bader's, from critic2, and count the hole's own. They're only a rough guide to a shift, since a hole makes its atom's basin swell, and the border between two atoms of one element moves easily. So a species' gain of Bader electrons overstates what the hole draws from the slab, most of all where its atom is bonded to the surface. A bond here is a distance within about 0.4 Å of the sum of two covalent radii.", "scale": "The calculation gives only differences, so each functional is made to match one measured line of each element, which no shift depends on: N 1s at 405.52 eV in NH3 gas (as given by Jana and Herbert, 2023); C 1s at 290.84 eV in CH4 gas (as given by Wang and Chong, 2025); Si 2p3/2 at 107.1 eV in SiH4 gas (our estimate from the 107.3 eV that Ozaki et al., 2016 give for Si 2p, which we take for the doublet's centre).", "known_errors": "Our lab check was on bare and ended faces of Si, Ge, diamond and SiC, small organic molecules on Si and Ge, and bare III–V faces. r²SCAN missed 31 measured shifts between two lines of one element in one sample by 0.12 eV on average, or 25% of their mean size (HSE06 by 0.12 eV and PBEsol by 0.14 eV), and by 0.6 at most, and had the right sign in 24 of the 25 of 0.2 eV or more. It missed 6 distances between lines of unlike elements by 0.17 eV on average, or 0.06% (HSE06 by 0.16 eV and PBEsol by 0.24 eV), and by 0.3 at most. In a change of those from one species or surface to another it missed by 0.23 eV, or 25% of the changes' mean size. That met our own marks. On the molecules by which we chose the PAW files, r²SCAN's shifts differed on average from those of all-electron PySCF, whose whole core relaxes, by 0.04 eV for N (1%; 8 molecules; 0.02 eV in the final-state part alone), 0.05 eV for C (1%; 10 molecules; 0.03 eV in the final-state part alone) and 0.18 eV for Si (7%; 6 molecules; 0.11 eV in the final-state part alone). In tests on a few insulators and semiconductors, a line moved by 0.03 eV on average and 0.16 at most with the holes twice as far apart, at the same coverage (21 holes, in PBEsol); by 0.03 eV on average and 0.10 at most with a thicker slab (9 holes, in PBEsol); by 0.01 eV on average and 0.08 at most with a finer k-mesh (15 holes, in PBEsol); by 0.03 eV on average and 0.13 at most with a cutoff of 600 eV and exact projectors (9 holes, in r²SCAN). Between our thin slabs of one compound, the distance of the substrate's own lines from each other varies by up to about 0.4 eV (0.7 in SrTiO₃). No shift of a surface species from a free molecule was checked against measurements, and such a one also has the error of the face's vacuum level. The lines are for this coverage, and include the field of the species in the other cells. In three PBEsol tests outside metals, a quarter of the coverage moved a line by 0.14 to 0.37 eV, or 14 to 27% of the species' change to the vacuum level. A line also depends on its structure: bonds 0.02 Å shorter moved one molecule's Hf 4f by 0.22 eV.", "substrate": {"about": "Its own lines are of a hole on one atom near the clean slab's middle, which is only 5 Å under its outermost atoms, moved by their initial-state shifts to the mean of that element's atoms there.", "binding_energy_eV": {"Si 2p3/2": {"r²SCAN": 105.53, "HSE06": 105.56, "PBEsol": 105.57}, "C 1s": {"r²SCAN": 287.81, "HSE06": 287.9, "PBEsol": 288.1}}, "standard_deviation_of_those_atoms'_levels_in_r²SCAN_eV": {"Si": 0.1, "C": 0.08}, "electronic_permittivity_in_the_slab's_middle_in_r²SCAN": 7.3, "change_of_the_vacuum_level_from_the_clean_face's_in_r²SCAN_eV": -0.48}, "lines": [{"line": "N 1s", "atom": "N1", "which_is": "N in pyridine, bonded to 2 C, and to Si of the surface", "atoms_like_it_with_itself": 1, "bond_lengths_ang": {"C": [1.48, 1.49], "surface Si": [1.76]}, "height_over_the_clean_face's_outermost_heavy_atom_ang": 1.1, "binding_energy_eV": {"r²SCAN": 402.92, "HSE06": 402.94, "PBEsol": 403.12}, "shifts": [{"from": "free pyridine's N bonded to 2 C", "eV": {"r²SCAN": -1.66, "HSE06": -1.67, "PBEsol": -1.57}, "initial-state_part_in_r²SCAN_eV": 0.42, "final-state_part_in_r²SCAN_eV": -2.08}], "in_r²SCAN": {"bader_charge_without_and_with_the_hole_e": [-1.43, -1.28], "species'_gain_of_bader_electrons_with_the_hole": 0.47, "correction_for_the_hole's_images_already_included_eV": 3.0}}, {"line": "C 1s", "atom": "C2", "which_is": "C in pyridine, bonded to H, N and C, and to C of the surface", "atoms_like_it_with_itself": 2, "bond_lengths_ang": {"H": [1.1], "N": [1.48], "C": [1.5], "surface C": [1.61]}, "height_over_the_clean_face's_outermost_heavy_atom_ang": 1.2, "binding_energy_eV": {"r²SCAN": 290.99, "HSE06": 291.07, "PBEsol": 291.04}, "shifts": [{"from": "the substrate's own line", "eV": {"r²SCAN": 3.18, "HSE06": 3.17, "PBEsol": 2.94}, "initial-state_part_in_r²SCAN_eV": 2.36, "final-state_part_in_r²SCAN_eV": 0.82}, {"from": "free pyridine's C bonded to H, N and C", "eV": {"r²SCAN": -0.35, "HSE06": -0.33, "PBEsol": -0.35}, "initial-state_part_in_r²SCAN_eV": 1.5, "final-state_part_in_r²SCAN_eV": -1.85}], "in_r²SCAN": {"bader_charge_without_and_with_the_hole_e": [0.36, -0.69], "species'_gain_of_bader_electrons_with_the_hole": 0.68, "range_of_the_like_atoms'_initial-state_shifts_from_this_one_eV": [0.0, 0.22], "correction_for_the_hole's_images_already_included_eV": 3.04}}, {"line": "C 1s", "atom": "C3", "which_is": "C in pyridine, bonded to H and 2 C, and to Si of the surface", "atoms_like_it_with_itself": 1, "bond_lengths_ang": {"H": [1.09], "C": [1.49, 1.56], "surface Si": [1.92]}, "height_over_the_clean_face's_outermost_heavy_atom_ang": 1.5, "binding_energy_eV": {"r²SCAN": 289.18, "HSE06": 289.22, "PBEsol": 289.34}, "shifts": [{"from": "the substrate's own line", "eV": {"r²SCAN": 1.37, "HSE06": 1.32, "PBEsol": 1.24}, "initial-state_part_in_r²SCAN_eV": 0.57, "final-state_part_in_r²SCAN_eV": 0.8}, {"from": "free pyridine's C bonded to H and 2 C (the one at 290.70 eV in r²SCAN, 1.39 and 1.39 Å from its heavy neighbours)", "eV": {"r²SCAN": -1.53, "HSE06": -1.52, "PBEsol": -1.46}, "initial-state_part_in_r²SCAN_eV": 0.33, "final-state_part_in_r²SCAN_eV": -1.86}], "in_r²SCAN": {"bader_charge_without_and_with_the_hole_e": [-0.63, -1.35], "species'_gain_of_bader_electrons_with_the_hole": 0.42, "correction_for_the_hole's_images_already_included_eV": 3.1}}, {"line": "C 1s", "atom": "C4", "which_is": "C in pyridine, bonded to H and 2 C", "atoms_like_it_with_itself": 2, "bond_lengths_ang": {"H": [1.08], "C": [1.33, 1.5]}, "height_over_the_clean_face's_outermost_heavy_atom_ang": 2.5, "binding_energy_eV": {"r²SCAN": 289.18, "HSE06": 289.23, "PBEsol": 289.31}, "shifts": [{"from": "the substrate's own line", "eV": {"r²SCAN": 1.37, "HSE06": 1.33, "PBEsol": 1.21}, "initial-state_part_in_r²SCAN_eV": 0.49, "final-state_part_in_r²SCAN_eV": 0.88}, {"from": "free pyridine's C bonded to H and 2 C (the one at 290.70 eV in r²SCAN, 1.39 and 1.39 Å from its heavy neighbours)", "eV": {"r²SCAN": -1.52, "HSE06": -1.51, "PBEsol": -1.5}, "initial-state_part_in_r²SCAN_eV": 0.25, "final-state_part_in_r²SCAN_eV": -1.77}], "in_r²SCAN": {"bader_charge_without_and_with_the_hole_e": [-0.06, -1.22], "species'_gain_of_bader_electrons_with_the_hole": 0.38, "range_of_the_like_atoms'_initial-state_shifts_from_this_one_eV": [0.0, 0.17], "correction_for_the_hole's_images_already_included_eV": 3.29}}, {"line": "Si 2p3/2", "atom": "Si5", "which_is": "surface Si bonded to 3 C, and to N of the species", "atoms_like_it_with_itself": 1, "bond_lengths_ang": {"C": [1.82, 1.83, 1.93], "species N": [1.76]}, "height_over_the_clean_face's_outermost_heavy_atom_ang": 0.0, "binding_energy_eV": {"r²SCAN": 105.21, "HSE06": 105.23, "PBEsol": 105.25}, "shifts": [{"from": "the substrate's own line", "eV": {"r²SCAN": -0.32, "HSE06": -0.34, "PBEsol": -0.32}, "initial-state_part_in_r²SCAN_eV": -0.58, "final-state_part_in_r²SCAN_eV": 0.26}], "in_r²SCAN": {"bader_charge_without_and_with_the_hole_e": [2.87, 2.17], "correction_for_the_hole's_images_already_included_eV": 2.87}}, {"line": "C 1s", "atom": "C6", "which_is": "surface C bonded to 3 Si, and to C of the species", "atoms_like_it_with_itself": 1, "bond_lengths_ang": {"Si": [1.84, 1.9, 1.91], "species C": [1.61]}, "height_over_the_clean_face's_outermost_heavy_atom_ang": 0.0, "binding_energy_eV": {"r²SCAN": 288.42, "HSE06": 288.53, "PBEsol": 288.68}, "shifts": [{"from": "the substrate's own line", "eV": {"r²SCAN": 0.61, "HSE06": 0.64, "PBEsol": 0.58}, "initial-state_part_in_r²SCAN_eV": 0.55, "final-state_part_in_r²SCAN_eV": 0.06}], "in_r²SCAN": {"bader_charge_without_and_with_the_hole_e": [-2.08, -1.99], "correction_for_the_hole's_images_already_included_eV": 2.89}}, {"line": "C 1s", "atom": "C7", "which_is": "surface C bonded to 3 Si, and to C of the species", "atoms_like_it_with_itself": 1, "bond_lengths_ang": {"Si": [1.85, 1.88, 1.99], "species C": [1.63]}, "height_over_the_clean_face's_outermost_heavy_atom_ang": 0.1, "binding_energy_eV": {"r²SCAN": 289.11, "HSE06": 289.24, "PBEsol": 289.33}, "shifts": [{"from": "the substrate's own line", "eV": {"r²SCAN": 1.3, "HSE06": 1.34, "PBEsol": 1.23}, "initial-state_part_in_r²SCAN_eV": 1.35, "final-state_part_in_r²SCAN_eV": -0.05}], "in_r²SCAN": {"bader_charge_without_and_with_the_hole_e": [-2.06, -1.99], "correction_for_the_hole's_images_already_included_eV": 2.86}}, {"line": "Si 2p3/2", "atom": "Si8", "which_is": "surface Si bonded to 3 C, and to C of the species", "atoms_like_it_with_itself": 1, "bond_lengths_ang": {"C": [1.82, 1.89, 1.9], "species C": [1.92]}, "height_over_the_clean_face's_outermost_heavy_atom_ang": 0.0, "binding_energy_eV": {"r²SCAN": 105.14, "HSE06": 105.16, "PBEsol": 105.21}, "shifts": [{"from": "the substrate's own line", "eV": {"r²SCAN": -0.39, "HSE06": -0.4, "PBEsol": -0.36}, "initial-state_part_in_r²SCAN_eV": -0.54, "final-state_part_in_r²SCAN_eV": 0.15}], "in_r²SCAN": {"bader_charge_without_and_with_the_hole_e": [2.75, 1.72], "correction_for_the_hole's_images_already_included_eV": 2.91}}], "agreement_of_the_functionals": {"shifts_whose_sign_they_agree_on": 11, "shifts_whose_sign_they_disagree_on": 0, "their_mean_span": "0.09 eV, or 7% of the shifts' mean size"}, "clean_face's_top_atoms'_binding_energies_in_r²SCAN_eV": ["C bonded to 3 Si, 0.0 Å deep: 287.25", "Si bonded to 3 C, 0.3 Å deep: 105.29", "Si bonded to 4 C, 1.5 Å deep: 105.42", "C bonded to 4 Si, 1.5 Å deep: 287.97"], "structure": {"about": "In Å, with z along the outward normal. The atoms with lines are numbered, and the rest of the species and the slab's nearest atoms follow.", "cell_ang": [[10.652, 0.0, 0.0], [0.0, 10.068, 0.0], [0.0, 0.0, 23.0]], "atoms": ["N1 0.00 0.00 0.00", "C2 1.37 -0.55 0.15", "C3 1.31 2.07 0.38", "C4 2.00 0.00 1.40", "Si5 -1.06 -0.85 -1.11", "C6 2.35 -0.21 -1.09", "C7 -0.98 2.22 -1.01", "Si8 2.44 1.69 -1.13", "C 1.96 1.33 1.50", "C -0.12 1.48 0.16", "H 2.40 1.87 2.33", "H 2.45 -0.66 2.13", "H 1.27 -1.64 0.24", "H -0.70 1.67 1.07", "H 1.24 3.14 0.56", "C -1.04 -2.68 -1.07", "C 4.16 2.30 -1.08", "C -2.77 -0.19 -1.18", "Si 4.01 -0.98 -1.29", "Si -0.86 4.05 -1.30", "Si -2.69 1.52 -1.31", "C 1.56 2.29 -2.68", "Si 1.54 -0.85 -2.70", "C -0.21 -0.24 -2.73", "Si -0.17 1.62 -2.72", "C 0.70 4.85 -1.17", "Si 0.49 -3.47 -1.36", "Si -1.94 -3.36 -2.53", "Si 5.09 1.66 -2.54", "Si 1.59 4.17 -2.64", "Si 4.39 4.03 -1.31", "Si -3.75 -0.85 -2.57", "Si 2.48 1.66 -4.19", "C 1.59 -2.73 -2.65", "Si -1.12 -0.88 -4.21", "C 2.47 -0.24 -4.20", "C 5.09 -0.22 -2.58", "C 4.21 -2.72 -1.06", "C -1.96 4.77 -2.59"]}, "run_times": ["the ground state of a slab in VASP, in PBEsol and then r²SCAN, with its answer to a field (123 atoms): 788 s on 16 vCPUs (AMD EPYC).", "the ground state of a slab in VASP, in PBEsol and then r²SCAN and then HSE06 (123 atoms): 825 s on 16 vCPUs (Intel Xeon).", "a core hole of a slab in VASP, in PBEsol and then r²SCAN, 8 runs (123 atoms): 252 to 348 s each on 16 vCPUs (AMD EPYC, Intel Xeon).", "a core hole of a slab in VASP, in PBEsol and then r²SCAN and then HSE06, 8 runs (123 atoms): 525 to 726 s each on 16 vCPUs (AMD EPYC, Intel Xeon)."]}